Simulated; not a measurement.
{"formula": "Ag5Te6", "space_group": "C2/m", "property": "orbital make-up of the electronic states", "method": {"name": "r²SCAN+rVV10, with Löwdin's projections of the states", "program": "our DFT code", "known_error": "In our tests on 61 crystals, our DFT code and VASP agreed within 0.05 eV on a centre and 1 point on a share nine times in ten, but another choice of orbitals often changes a share by 10 to 60% of itself, and typically moves a centre by 0.1 eV, or by 0.3 for an early metal's d and 0.7 for a metal's p."}, "notes": ["Our DFT code projects the states on free atoms' orbitals, made orthogonal by Löwdin's method, and our own script averages over energy, so counts and shares are approximate.", "A shell's centre is the mean energy of the middle 80% of its filled states, over all its element's atoms, and its marks are the means around their 10% and 90% points. Its count includes its share of the bonds, so a formally empty shell has one too.", "Energies are from the Fermi level, and states are counted down to −12 eV, or −17 for Te 5s and Te 5p. A shell may have gaps between its marks, so its centre is a mean and needn't be a level. Weight in a distant band can pull a mark far out, and the centre too.", "Densities of states are of both spins, and are converged to about 5%, except beside narrow peaks and in dips. Those at the Fermi level are averaged over about 0.1 eV, so beside a steep edge they take in its tail.", "The rest of the states lies in shells that aren't named, such as most elements' outer s, or in no orbital, as between the atoms. Most metals' empty p shells aren't projected on, so their neighbours' counts and shares take in part of that weight.", "These states are calculated without spin–orbit coupling, which would split Te 5p."], "values": {"filled_shells": {"Ag 4d": {"electrons_per_atom": 9.8, "centre_eV": -4.75, "lower_mark_eV": -5.5, "upper_mark_eV": -3.4}, "Te 5s": {"electrons_per_atom": 1.9, "centre_eV": -11.31, "lower_mark_eV": -12.0, "upper_mark_eV": -7.2}, "Te 5p": {"electrons_per_atom": 4.4, "centre_eV": -2.72, "lower_mark_eV": -5.5, "upper_mark_eV": -0.5}}, "states_at_the_fermi_level_per_eV_per_atom": 0.56, "mean_states_per_eV_per_atom_in_ranges_from_the_fermi_level": {"−1.5 to 0 eV": 0.63, "−0.3 to 0 eV": 0.57, "0 to 0.3 eV": 0.54, "0 to 1.5 eV": 0.42}, "shares_at_the_fermi_level_percent": {"Te 5p": 82, "Ag 4d": 12, "Te 5s": 1, "the rest": 5}, "states_at_the_fermi_level_per_eV_per_atom_of_its_element": {"Ag 4d": 0.15, "Te 5s": 0.01, "Te 5p": 0.85}}, "structure": {"cell": {"a": 6.957, "b": 12.282, "c": 7.117, "beta": 110.64}, "sites": [["Ag", "2a", 0, 0, 0], ["Ag", "4g", 0, 0.3256, 0], ["Ag", "4h", 0, 0.1619, 0.5], ["Te", "4i", 0.2526, 0, 0.7737], ["Te", "8j", 0.2459, 0.1676, 0.261]], "relaxed_in": "r²SCAN+rVV10", "starting_structure": "a calculated one from the Alexandria database"}, "ground_state": {"method": "r²SCAN+rVV10", "program": "our DFT code", "energy_above_hull_meV_per_atom": 93, "magnetic_order": "none"}, "notes_on_the_results": {"notes": ["Within 1.5 eV of the Fermi level the density of states, per eV and atom and averaged over about 0.1 eV, is highest (0.69) at −0.70 eV. Unaveraged, it is under 0.002, as in a gap or a very light band, from about +1.23 to +1.48 eV."]}, "run_times": {"this_property": ["Our DFT code, r²SCAN+rVV10 single point with density of states (11 atoms, 6×6×6 k-mesh, 1,440-point k-mesh for the density of states): 2.1 min on 16 vCPUs (Intel Xeon)."]}}